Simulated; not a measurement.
{"formula": "MnCrTi(PO4)3", "space_group": "R3c", "property": "lattice thermal conductivity", "of": {"temperature_K": 600}, "method": {"name": "the phonons' Boltzmann equation with three-phonon, four-phonon and isotope scattering but none by spins, and wave-like tunnelling between branches, on forces from r²SCAN+U", "program": "The DFT code, phono3py 4.13 and FourPhonon 1.3, with our own scripts for the force constants", "known_error": "In our test of r²SCAN near 300 K on 7 crystals with such strongly damped phonons, it was typically a factor of 1.4 from the measured value, and mostly too low. None of those was a metal or a magnet, or held hydrogen."}, "notes": ["The crystal is taken as perfectly ordered, and any mixing of its elements on one kind of site, as in a solid solution, would usually lower the conductivity, and greatly if their masses differ widely.", "The conductivity is a mean over directions, for the perfect lattice as it is at 0 K, whether or not that survives to this temperature.", "The force constants were fitted to the forces in 48 randomly displaced supercells, with Born charges found by perturbation theory with PBEsol+U, on the crystal as relaxed in that, with a U of 2.8 eV on Cr and 3.9 eV on Mn.", "The forces are those of the ferrimagnetic state that was calculated, at 0 K. Heat that the spins carry is left out, and so is their scattering of phonons. That scattering would lower the lattice's part, above all where the spins are disordered. In our test at 300 K, MnF₂, MnO and MnTe, and NiO and Fe₂O₃ with a U, came out at 0.7 to 1.4 times their measured conductivities, but Cr₂O₃ at 3.4 times.", "The strongest bonds set the cubic forces' share, which says little of a loosely held atom.", "The carriers' medians are weighted by the heat that each mode carries, and that of the free path needn't be the product of the other two. These medians follow whichever modes still carry the heat, so more scattering can raise them.", "Branches are counted from the lowest at each wavevector.", "The phonons' mesh has 225 wavevectors, and a listed mode's share of the heat is that of all its equivalent wavevectors together. The modes nearest Γ also stand for the longer waves that the mesh misses, so their shares, and those of the lowest frequencies, depend on the mesh. The four-phonon rates are sampled at random, so the lifetime and share of a mode that is scattered mostly that way can be far off.", "Tunnelling between branches is in the conductivity, and is left out of the shares of the heat and of the medians.", "An element's sites are numbered in the order in which the structure lists them.", "The heat capacity and the diffusivity too are the vibrations' alone.", "Wavevectors q are in the reciprocal axes of the conventional cell.", "The remaining notes are on the crystal's structure and ground state.", "In our tests on oxides, the gap in r²SCAN with a U missed measured ones by 0.5 eV on average, and was about as often too wide as too narrow.", "r²SCAN+U can choose the wrong magnetic order, or give one to a crystal that really has none."], "caution": "Some of these results are doubtful; see the notes after them.", "values": {"conductivity_W_per_m_K": 2.0, "conductivity_by_axis_W_per_m_K": {"a": 2.1, "b": 2.1, "c": 1.9}, "isotopically_pure_conductivity_W_per_m_K": 2.0, "conductivity_in_100_nm_grains_W_per_m_K": 1.8, "conductivity_by_axis_within_one_100_nm_grain_W_per_m_K": {"a": 1.9, "b": 1.9, "c": 1.7}, "frequency_below_which_heat_is_carried_in_100_nm_grains_cm-1": {"50%": 71, "90%": 286}, "percent_of_heat_by_the_lowest_three_branches_in_100_nm_grains": 64, "lattice_thermal_diffusivity_mm2_per_s": 0.69, "isochoric_heat_capacity_MJ_per_m3_K": 2.92, "heat_carriers": {"median_free_path_nm": 16, "median_speed_km_per_s": 3.8, "median_lifetime_ps": 3.5, "percent_of_heat_capacity_that_carries_half_the_heat": 0.28}, "frequency_below_which_heat_is_carried_cm-1": {"50%": 58, "90%": 240}, "percent_of_heat_by_frequency_cm-1": {"0 to 50": 44, "50 to 100": 27, "100 to 150": 6, "150 to 200": 11, "200 to 250": 3, "250 to 300": 2, "300 to 350": 1, "350 to 400": 1, "400 to 450": 1, "over 450": 5}, "percent_of_heat_by_branch": {"1": 25, "2": 35, "3": 10, "4": 1, "5": 0, "6": 0, "7 to 108": 29}, "modes_that_carry_the_most_heat": [{"branch": 2, "at": "q = (1/5, 0, 0)", "equivalent_wavevectors": 6, "frequency_cm-1": 40, "speed_km_per_s": 4.4, "lifetime_ps": 11, "percent_of_heat": 10.8}, {"branch": 2, "at": "q = (0, 1/5, 1/3)", "equivalent_wavevectors": 6, "frequency_cm-1": 45, "speed_km_per_s": 4.0, "lifetime_ps": 8.8, "percent_of_heat": 6.0}, {"branch": 1, "at": "q = (1/5, 0, 1/3)", "equivalent_wavevectors": 6, "frequency_cm-1": 46, "speed_km_per_s": 4.0, "lifetime_ps": 8.3, "percent_of_heat": 5.6}, {"branch": 1, "at": "q = (0, 1/5, 1/3)", "equivalent_wavevectors": 6, "frequency_cm-1": 45, "speed_km_per_s": 4.1, "lifetime_ps": 8.0, "percent_of_heat": 5.5}, {"branch": 2, "at": "q = (1/5, 0, 1/3)", "equivalent_wavevectors": 6, "frequency_cm-1": 46, "speed_km_per_s": 4.1, "lifetime_ps": 7.0, "percent_of_heat": 5.0}, {"branch": 1, "at": "q = (1/5, 0, 0)", "equivalent_wavevectors": 6, "frequency_cm-1": 39, "speed_km_per_s": 3.7, "lifetime_ps": 5.2, "percent_of_heat": 3.8}, {"branch": 2, "at": "q = (1/5, 0, 2/3)", "equivalent_wavevectors": 6, "frequency_cm-1": 60, "speed_km_per_s": 3.9, "lifetime_ps": 6.5, "percent_of_heat": 3.2}, {"branch": 3, "at": "q = (0, 0, 1/3)", "equivalent_wavevectors": 2, "frequency_cm-1": 42, "speed_km_per_s": 7.8, "lifetime_ps": 4.3, "percent_of_heat": 2.5}], "heat_capacity_weighted_anharmonic_linewidth_percent_of_frequency": 6.3, "that_linewidth_without_four_phonon_scattering_percent": 4.0, "cubic_forces_at_classical_thermal_displacements_percent_of_harmonic": 18, "four_phonon_percent_of_heat_carrying_phonons_scattering": 27, "tunnelling_percent_of_conductivity": 50}, "structure": {"cell": {"a": 8.532, "c": 20.923}, "sites": [["Mn", "6a", 0, 0, 0.0009], ["Cr", "6a", 0, 0, 0.1414], ["Ti", "6a", 0, 0, 0.3543], ["P", "18b", 0.0002, 0.2917, 0.248], ["O", "18b", 0.0002, 0.1943, 0.1883], ["O", "18b", 0.0238, 0.1857, 0.9207], ["O", "18b", 0.1444, 0.4774, 0.9755], ["O", "18b", 0.1666, 0.4828, 0.2449]], "relaxed_in": "r²SCAN+U (U = 1.7 eV on Mn, 1 eV on Cr and 1.4 eV on Ti)", "starting_structure": "a calculated one from the Materials Project"}, "ground_state": {"method": "r²SCAN+U", "program": "dft", "energy_above_hull_meV_per_atom": 0, "magnetic_order": "ferrimagnetic", "kind_of_order_is_decided_in_this_method": false}, "notes_on_the_results": {"notes": ["The conductivity would be 26% higher without four-phonon scattering, and unchanged in the relaxation-time approximation.", "Our own correction for the longest sound waves, which phono3py's mesh samples poorly, gives 9% of the conductivity.", "The grains' walls are taken to scatter every phonon. The conductivity in grains includes 1.00 W/(m K) of tunnelling, which was calculated again with the walls' scattering added to the modes' widths. The values by axis within one grain include tunnelling.", "Tunnelling isn't calculated again for the mean values without four-phonon scattering and with one isotope of each element, but is held at 1.00 W/(m K).", "By the fitted force constants, the lowest optical mode at Γ is 80 cm⁻¹, moving the atoms mostly perpendicular to c, with 99% of its kinetic energy on O (39% on O4 and 30% on O2); and the lowest mode of the waves that double the cell, at q = (1/2, 0, 1/2), is 70 cm⁻¹, with 53% of its kinetic energy on O (17% on O1 and 12% on O4), 17% on Mn and 15% on P. A mode can be low because its atoms are heavy, so these shares needn't show which atom is held most loosely.", "At 600 K its phonons are strongly damped. Heat then also shifts their frequencies, which is left out, and can change the value by a third or more.", "A separate calculation of its harmonic spectrum, by frozen waves, found no imaginary mode at its own wavevectors.", "The remaining notes are on the crystal's structure and ground state.", "The magnetic order is undecided, since the lowest states are too close to rank with confidence.", "The gap depends on the order: in r²SCAN+U and on the same k-points, another state, with opposed spins and no net moment, has a gap that is 0.07 eV wider."]}, "run_times": {"this_property": ["Drawing of randomly displaced supercells: 4 s on 4 vCPUs (Intel Xeon).", "r²SCAN+U single point, 52 runs (spin-polarised): from 12 s (108 atoms, 2 k-points) to 2.2 min (180 atoms, 4 k-points) on 16 vCPUs, summing to 40 min.", "PBEsol+U single point (36 atoms, 3×3×3 k-mesh, spin-polarised): 34 s on 4 vCPUs (AMD EPYC).", "PBEsol+U single point (36 atoms, 108 k-points, spin-polarised): 15 s on 16 vCPUs (AMD EPYC).", "PBEsol+U relaxation (36 atoms, 3×3×3 k-mesh, spin-polarised, 6 steps): 23 s on 16 vCPUs (AMD EPYC).", "PBEsol+U single point with band energies, 2 runs (36 atoms, 108 k-points, spin-polarised): 39 s (bands at 21 k-points) and 49 s (bands at 35 k-points) on 16 vCPUs (AMD EPYC).", "PBEsol+U DFPT permittivity and Born charges with their ground state (36 atoms, 50 k-points, further k-points of its own for the field's response, spin-polarised): 65 s on 16 vCPUs (AMD EPYC).", "phono3py and FourPhonon, phonon Boltzmann transport with three-phonon scattering and randomly sampled four-phonon processes, after a fit of force constants to given forces (36 atoms, 225 three-phonon q-points): 11 min on 16 vCPUs (AMD EPYC).", "Together these used 14 vCPU-hours."]}}